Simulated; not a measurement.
{"formula": "Ga2GeO4", "space_group": "Ama2", "property": "spontaneous polarisation and its reversal", "method": {"name": "r²SCAN, by the Berry phase along a path from a relaxed non-polar structure, at 0 K", "program": "The DFT code, with our own scripts for that structure, the path, the branch and the barrier", "known_error": "In our tests on 22 ferroelectric phases, the polarisation at 0 K was typically 28% from the one measured at finite temperature and usually too high, by half or more in all five with barriers under 5 meV per atom. At worst it was 6.6 times the measured one in SrBi₂Ta₂O₉ and 3.5 times in Sn₂P₂S₆, or 1.9 and 2.3 times other published values, which we took up only after seeing those misses. No measurement tests the barrier or the field."}, "notes": ["The polarisation by this route is the change from the reference, a non-polar structure halfway to the reversed crystal, on the one branch that the Berry phase follows over 7 points of a path from there to the crystal, which are interpolated and not relaxed. It is the charge that this route carries, and one that moves other atoms, or turns whole molecules, can give another size or the opposite sign.", "The reference was relaxed with its symmetry held, and is given with its own axes, origin and order of sites.", "The shifts of the crystal's sites run from the reference to the crystal, and are measured from the mean of the O atoms.", "The reference is the top of the path. Another route could be easier.", "The ideal field comes from the path's steepest slope of the energy against the polarisation, with the whole crystal turning over at once. Real crystals switch at far lower fields, by moving the walls between domains, if they don't break down first.", "Of three far references that were found, DFT was given only the two that a learned potential, PET-OMat, chose after relaxing each itself. No value here is the potential's.", "The remaining notes are on the crystal's structure and ground state.", "The gap in r²SCAN is typically 20 to 30% too narrow, by our tests."], "caution": "Some of these results are doubtful; see the notes after them.", "values": {"spontaneous_polarisation_μC_per_cm2": null, "switching_barrier_upper_bound_meV_per_atom": 216, "polar_well_depth_upper_bound_meV_per_atom": 205, "ideal_switching_field_upper_bound_MV_per_cm": 60.1, "polarisation_by_this_route_μC_per_cm2": 96.1, "its_components_along_the_axes_μC_per_cm2": {"c": -96.1}, "quanta_between_branches_μC_per_cm2": {"c": 39.5}, "shifts_along_the_polarisation_Å": {"Ga": 0.74, "Ge": 0.8, "O1": 0.15, "O2": -0.16, "O3": 0.0}, "reference_band_gap_eV": 3.58, "reference_energy_above_the_crystal_meV_per_atom": 216, "reference_structure": {"space_group": "Cmcm", "cell": {"a": 4.074, "b": 10.68, "c": 9.227}, "sites": [["Ga", "8f", 0, 0.1601, 0.044], ["Ge", "4c", 0, 0.5828, 0.25], ["O", "4a", 0, 0, 0], ["O", "4c", 0, 0.1605, 0.25], ["O", "8f", 0, 0.3076, 0.5673]]}}, "structure": {"cell": {"a": 8.284, "b": 9.78, "c": 5.077}, "sites": [["Ga", "8c", 0.0505, 0.1667, 0], ["Ge", "4b", 0.25, 0.0807, 0.4879], ["O", "4a", 0, 0, 0.1148], ["O", "4b", 0.25, 0.1902, 0.1768], ["O", "8c", 0.0786, 0.1971, 0.6438]], "relaxed_in": "r²SCAN", "starting_structure": "a guess, made by putting other elements into another crystal's structure, and relaxing or resizing it with learned potentials"}, "ground_state": {"method": "r²SCAN", "program": "dft", "energy_above_hull_meV_per_atom": 124, "magnetic_order": "none"}, "notes_on_the_results": {"notes": ["The polarisation is given as this route's and not as the crystal's, since another route gives a different one, and might be the easier if the paths were relaxed.", "The path has a gap at every point that was calculated.", "Another reference, in space group C2/c, lies 205 meV per atom above the crystal, so the polar well is at most that deep. Its unrelaxed path's barrier is 268 meV per atom. By that route the polarisation would be 22.6 μC/cm² along +c, since other atoms end in other places, and so more or less charge is carried across the crystal.", "The search went on to far references, which take a large shear, or a shift of over 1.2 Å for some atom or 0.56 Å as a root mean square. Their paths' values are printed only for comparison, since a real crystal may well not switch by so long a route.", "A far one, in space group Cccm, lies 851 meV per atom above the crystal. Its unrelaxed path's barrier is 851 meV per atom, and it carries 22.6 μC/cm².", "A far one, in space group Cccm, lies 922 meV per atom above the crystal. Its unrelaxed path's barrier is 922 meV per atom, and it carries 56.5 μC/cm²."]}, "run_times": {"this_property": ["r²SCAN relaxation, 4 runs (14 atoms, 48 k-points): from 9 s (2 steps) to 26 s (11 steps) on 4 vCPUs (AMD EPYC), summing to 78 s.", "r²SCAN relaxation, 6 runs (14 atoms): from 5 s (45 k-points, 2 steps) to 10 s (48 k-points, 9 steps) on 16 vCPUs (AMD EPYC), summing to 45 s.", "r²SCAN single point (14 atoms, 192 k-points): 15 s on 4 vCPUs (AMD EPYC).", "r²SCAN single point (14 atoms, 180 k-points): 8 s on 16 vCPUs (AMD EPYC).", "r²SCAN single point with band energies, 3 runs (14 atoms): from 9 s (45 k-points, bands at 108 k-points) to 11 s (144 k-points, bands at 167 k-points) on 16 vCPUs (AMD EPYC), summing to 30 s.", "r²SCAN single point with band energies, 6 runs (14 atoms): from 13 s (48 k-points, bands at 20 k-points) to 16 s (48 k-points, bands at 72 k-points) on 4 vCPUs (AMD EPYC), summing to 83 s.", "r²SCAN single point with Berry-phase polarisation, 35 runs (14 atoms): from 34 s (75 k-points) to 2.7 min (320 k-points) on 4 vCPUs (AMD EPYC), summing to 43 min.", "The learned potential PET-OMat, screening of polarisation-switching paths (14 atoms, 3 paths): 20 s on 4 vCPUs (AMD EPYC).", "Together these used 3.5 vCPU-hours."]}}